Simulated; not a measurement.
{"step": "Si2H6* → 2 SiH3*", "covered_by": "Si*, 18 in the cell, or 15.6 a nm²", "face": "NiSi₂(111)", "about": "Part of a network of reactions for the thermal atomic layer deposition of NiSi2 on itself. The slab was cut from the crystal at rev-vdW-DF2's lattice (a = 5.437 Å), and is 10.9 Å thick, with its lowest 50% of atoms held and Si outermost. In rev-vdW-DF2 it had the lowest surface energy of 18 endings of 9 low-index faces that aren't polar, each in its smallest cell, at chemical potentials midway between those of the film's equilibria with its two neighbouring solids. In rev-vdW-DF2's tests of this slab with Cl, CO and an adatom, a finer k-mesh than the energies' moved an energy of adsorption by up to 0.02 eV (2.5%), a wider cell (where the site was the same) by 0.009 eV (1.1%), and more held layers by 0.01 eV (1.2%), where the percentages are of those energies' mean size.", "method": "Plane-wave PAW DFT in our DFT code. rev-vdW-DF2 made the structures and vibrations, from starts that learned potentials proposed, and r²SCAN+rVV10, optB88-vdW and RPBE are single points on those structures. optB88-vdW is close kin to rev-vdW-DF2, so their agreement shows little. RPBE has no dispersion, so it binds large fragments too weakly, to the slab and to each other. A star marks what is adsorbed. Energies are electronic, with no zero-point energy unless they say so. PET-MAD ran with D3 dispersion. The slab is Ni36Si72, with its lowest 54 atoms held, in a cell of 1.15 nm² by 30 Å, with a dipole correction. Its k-mesh is 2×2 shifted for structures and 3×3 shifted for energies, which are extrapolated from a Gaussian smearing of 0.2 eV. Each energy had a search for lower electronic states. rev-vdW-DF2's also tested for a magnet, and the other methods have spin only where it found one. In a bond or a structure the slab's atoms are marked (s) and the layer's (l), and z is from the slab's highest atom under the layer alone. Atoms count as bonded within 1.22 times the sum of their covalent radii plus 0.1 Å, and hollows of different stacking aren't told apart. Wavenumbers are with the slab held still, so by the reduced mass the stretch of a bond to one of its atoms is too low, by up to about half where that atom is much the lighter. The layer is held still too, so the stretch of a heavy atom's bond to one of its light atoms can be several times too low. The layer serves as the surface. Its atoms stay near their places in the lowest arrangement found in which all touch the slab, and none of the slab's moves by over about 1.8 Å. Each energy is taken against that layer alone. Whatever the equation names is added to the whole layer. Whether such a layer would form, or last at a process's temperature, isn't tested here. Each reactant and product is at its lowest found, in a cell of its own with the whole layer. But Si2H6* was sought by landing the free molecule, so a lower form may lie behind a barrier. A path may pass through such a form, and the values still count from the given one.", "the_layer_alone_in_rev-vdW-DF2": {"copies_by_their_bonds": {"Si to 1 Ni and 3 Si": 9, "Si to 1 Si": 9}, "contacts_of_bonding_length_between_copies": {"Si–Si": 27}}, "search": "The learned potential PET-MAD began 18 scans and 40 guesses with the bonds half made, and refined the lowest. DFT tried 3 of its lowest paths, and a lower one may exist. Moves between sites are taken to be faster than the step.", "known_errors": ["Against 15 barriers of small molecules on Ru, Rh, Ir and NiAl, derived from measurements (three are those of functionals that match molecular beams, one of them RPBE), the mean absolute error was 0.41 eV (46% of the mean size) in rev-vdW-DF2, 0.50 (55%) in r²SCAN+rVV10, 0.35 (39%) in optB88-vdW and 0.16 (18%) in RPBE. On average rev-vdW-DF2 put the 7 from the gas 0.56 eV (77%) too low, the 5 splittings on the surface 0.29 eV (31%) too low and the 3 recombinations 0.28 eV (22%) too high. In rev-vdW-DF2, 29 differences between them of over 0.2 eV (0.87 on average) were 58% off, and 86% had the right sign. So rev-vdW-DF2 missed our pass mark (0.2 eV and 25%, with differences under 50% off and 85% right in sign). RPBE met it. Trends between faces are barely tested. No measured case had a halogen, a precursor or a large ligand, or was on Mo or a silicide.", "That check is of clean faces. Among spectators only two values were checked, water's binding among O on Ru and CO's barrier to burning among O on Rh (with 0.44 of a layer, against the measured 0.5), and the mean absolute error was 0.18 eV (20% of the mean size) in rev-vdW-DF2, 0.33 (37%) in r²SCAN+rVV10, 0.18 (21%) in optB88-vdW and 0.27 (30%) in RPBE. These are too few for a pass.", "A lower arrangement may exist. A fragment that is no step's reactant has seldom had such a start.", "Of 161 random states and tops on covered faces, a search twice as long from another seed found one lower by over 0.1 eV for 29 (18%), by 1.12 eV at most, and only a higher one for 25. It found one for 1 of the 2 that had none.", "In 14 random cases with no spin in the narrower cells, VASP's r²SCAN+rVV10 gave the saddles' heights over their two ends within 0.008 eV of this program's on average (1.0% of their mean size), and 0.04 eV at worst."], "outcome": "The top is a saddle that was converged on DFT's forces, with a negative curvature along its mode. DFT relaxations from its two sides gave the structures before and after it. Those could stop at 0.05 eV/Å, so either may be a shelf and no true minimum.", "top_above_the_reactants_eV": {"covered": {"rev-vdW-DF2": 1.11, "r²SCAN+rVV10": 1.13, "optB88-vdW": 1.21, "RPBE": 1.29, "range": "0.18 eV, 15% of their mean size (0.10 eV without RPBE)"}, "clean": {"rev-vdW-DF2": 0.83, "r²SCAN+rVV10": 0.86, "optB88-vdW": 0.92, "RPBE": 1.07}}, "top_above_the_free_molecule_eV": {"covered": {"rev-vdW-DF2": 0.79, "r²SCAN+rVV10": 0.81, "optB88-vdW": 0.82, "RPBE": 1.56, "range": "0.77 eV, 77% of their mean size (0.03 eV without RPBE)", "signs": "agree"}, "clean": {"rev-vdW-DF2": 0.47, "r²SCAN+rVV10": 0.51, "optB88-vdW": 0.49, "RPBE": 1.27}}, "top_above_the_products_eV": {"covered": {"r²SCAN+rVV10": 3.02, "optB88-vdW": 3.25, "RPBE": 3.01}, "clean": {"rev-vdW-DF2": 1.88, "r²SCAN+rVV10": 2.14, "optB88-vdW": 1.95, "RPBE": 1.97}}, "reaction_energy_eV": {"covered": {"r²SCAN+rVV10": -1.89, "optB88-vdW": -2.04, "RPBE": -1.72, "signs": "agree"}, "clean": {"rev-vdW-DF2": -1.05, "r²SCAN+rVV10": -1.28, "optB88-vdW": -1.03, "RPBE": -0.9}}, "rise_of_the_top_from_the_clean_face_eV": {"rev-vdW-DF2": 0.33, "r²SCAN+rVV10": 0.3, "optB88-vdW": 0.33, "RPBE": 0.29, "range": "0.04 eV, 13% of their mean size (0.03 eV without RPBE)", "signs": "agree"}, "rates": {"about": "By transition-state theory, at kT/h over the highest in free energy of the top and the two sides, with no tunnelling, diffusion or count of equivalent paths. Where two fragments meet, a constant is per site, and is to be multiplied by both coverages. The adsorbate's atoms vibrate harmonically on a rigid slab, with imaginary modes and those under 50 cm⁻¹ raised to that, which understates the entropy of what is loosely bound. They leave out the layer's own vibrations and the entropy of its arrangements.", "°C": [200, 300, 400], "forward": {"rev-vdW-DF2_zero_point_change_to_the_top_eV": -0.04, "rev-vdW-DF2_prefactor_over_the_top_at_300_°C_per_s": "3.3e+11", "log10_rate_constant_per_s": {"rev-vdW-DF2": [0.1, 2.1, 3.5], "r²SCAN+rVV10": [-0.1, 1.9, 3.3], "optB88-vdW": [-0.9, 1.2, 2.8], "RPBE": [-1.8, 0.5, 2.2], "range": [1.9, 1.6, 1.3], "range_without_RPBE": [1.0, 0.9, 0.7]}}, "backward": {"rev-vdW-DF2_zero_point_change_to_the_top_eV": -0.04, "rev-vdW-DF2_prefactor_over_the_top_at_300_°C_per_s": "3.7e+11", "log10_rate_constant_per_s": {"rev-vdW-DF2": [-17.6, -12.5, -8.9], "r²SCAN+rVV10": [-20.1, -14.6, -10.7], "optB88-vdW": [-22.6, -16.6, -12.5], "RPBE": [-20.1, -14.5, -10.7], "range": [5.0, 4.1, 3.6], "range_without_RPBE": [5.0, 4.1, 3.6]}}, "from_the_gas": {"about": "Of an ideal gas that is trapped at every collision, and then either leaves or takes this step, on 15 sites a nm².", "collisions_per_site_and_s_at_10_Pa": [10000.0, 9300.0, 8600.0], "log10_chance_per_collision": {"rev-vdW-DF2": [-12.0, -10.4, -9.2], "r²SCAN+rVV10": [-12.2, -10.6, -9.4], "optB88-vdW": [-12.3, -10.6, -9.4], "RPBE": [-20.1, -17.1, -15.0], "range": [8.1, 6.7, 5.8], "range_without_RPBE": [0.3, 0.2, 0.2]}}}, "in_rev-vdW-DF2": {"apart": {"Si2H6*": "no bond to the slab", "SiH3*": "Si to 1 Si"}, "along_the_path": {"before": {"eV_against_the_top_on_the_structures_mesh": -1.06, "parting_Si1–Si5_Å": 2.35, "bonded": "no bond to the slab"}, "top": {"eV_against_the_top_on_the_structures_mesh": 0.0, "parting_Si1–Si5_Å": 2.65, "bonded": "Si to 1 Si (×2)"}, "after": {"eV_against_the_top_on_the_structures_mesh": -1.65, "parting_Si1–Si5_Å": 4.21, "bonded": "Si to 1 Si (×2)"}}, "at_the_top": {"bonds_to_the_slab_Å": {"Si1–Si(l)": [2.69], "Si5–Si(l)": [2.65]}, "own_bonds_Å": {"Si1–H2": 1.51, "Si1–H3": 1.51, "Si1–H4": 1.5, "Si1–Si5": 2.65, "Si5–H6": 1.51, "Si5–H7": 1.49, "Si5–H8": 1.51}, "bader_charge_e": -0.07, "bader_charges_e": {"Si1": 1.85, "H2": -0.64, "H3": -0.61, "H4": -0.63, "Si5": 1.86, "H6": -0.62, "H7": -0.64, "H8": -0.64}, "work_function_eV": {"the_layer_alone": 4.77, "with_it": 4.82}, "wavenumbers_cm-1": "291i 51 61 87 159 173 209 320 390 438 484 501 795 820 848 880 940 959 1981 2009 2030 2037 2127 2144", "structure_Å": "Si1 0.00 0.00 5.01; H2 0.87 1.17 4.61; H3 0.80 -0.52 6.18; H4 -1.29 0.49 5.59; Si5 -0.05 -2.64 5.00; H6 -1.10 -2.23 6.00; H7 1.18 -3.00 5.77; H8 -0.67 -3.92 4.47; Si(l) -0.86 0.38 2.49; Si(l) 0.97 -2.79 2.56"}}, "notes": ["Si2H6* is taken as it lands from the gas, with no full bond from its Si to the slab. A form with one may be much lower, and may be the one in which it lands on another face.", "In RPBE the reactant lies above the free molecule at this structure, so barriers and rates from that state mean little there."], "notes_on_the_results": {"doubts": ["SiH3* moves an atom of the slab or the layer by 1.41 Å, so it doesn't simply lie on the face as that was cut."]}, "run_times": ["a search for a fragment's layers with the learned potential PET-MAD (129 atoms): 3,088 s on 16 vCPUs (AMD EPYC).", "anneals by molecular dynamics, and relaxations with a learned potential, and not DFT (126 atoms): 99 s on one shared H100.", "relaxations with a learned potential, and not DFT (126 atoms): 1 s on one shared H100.", "rev-vdW-DF2 relaxation of a slab in our DFT code (126 atoms): 89 s on 16 vCPUs (AMD EPYC).", "rev-vdW-DF2 single point on a slab in our DFT code, with a search for lower electronic states, 4 runs (126 to 134 atoms): 62 to 525 s each on 16 vCPUs (AMD EPYC, Intel Xeon).", "a search for a fragment's poses with the learned potential PET-MAD (134 atoms): 679 s on 16 vCPUs (Intel Xeon).", "a search for a step's saddles with the learned potential PET-MAD (134 atoms): 2,351 s on 16 vCPUs (AMD EPYC).", "rev-vdW-DF2 search for a saddle and its ends in our DFT code, with the learned potential PET-MAD choosing the steps (134 atoms): 2,300 s on 16 vCPUs (Intel Xeon).", "r²SCAN+rVV10 single point on a slab in our DFT code, with a search for lower electronic states, 2 runs (126 to 134 atoms): 270 to 443 s each on 16 vCPUs (AMD EPYC, Intel Xeon).", "optB88-vdW single point on a slab in our DFT code, with a search for lower electronic states, 2 runs (126 to 134 atoms): 112 to 143 s each on 16 vCPUs (Intel Xeon).", "RPBE single point on a slab in our DFT code, with a search for lower electronic states, 2 runs (126 to 134 atoms): 53 to 71 s each on 16 vCPUs (AMD EPYC).", "rev-vdW-DF2 force constants of an adsorbate by finite differences in our DFT code, 2 runs (134 atoms): 664 to 849 s each on 16 vCPUs (Intel Xeon)."]}